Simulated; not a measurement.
{"material": "Ia-3 Sc₂O₃(110) on R-3c GaF₃(10-14)", "family": "junctions of semiconductors and insulators", "design": {"substrate": "GaF3", "film": "Sc2O3", "fit": 1}, "method": "One abrupt interface between two stoichiometric slabs in vacuum, at 0 K, with the film strained to the substrate. Indices are on the axes of each space group's standard setting. Each crystal was relaxed beforehand in r²SCAN+rVV10 in VASP. The learned potential PET-MAD ranked its faces and endings, and with D3 chose the arrangement, and but for magnetic metals and some other magnets set the film's thinning and inner displacements and each slab's far face, which DFT holds as they are. r²SCAN+rVV10 in our DFT code (PAW, 480 eV, dipole correction) relaxed up to 6 Å on each side of the interface, and the same atoms of each slab alone, for up to three pairs of endings. The values are those of the pair with the highest work of separation less the cost of its two cuts, which is the potential's less what the bare slabs gain in DFT. Band edges are those of the unstrained bulk crystals in HSE06, plus any spin–orbit shift from r²SCAN in VASP, lined up by the atoms' potentials in each slab's middle, and followed to the interface along any field there.", "check_against_measurements": {"summary": "The valence offsets were compared with published measurements on 103 pairs, whatever face was measured, and the conduction offsets on 40, many of them derived from measured gaps. They were 0.91 and 0.93 eV off (root mean square). Half of the valence offsets were within 0.38 eV, but 19 missed by over 1 eV, and the worst by 3.9 eV. Sorted afterwards, those with a face that is said to be made neutral by a partly filled plane, or with a warning of a field, did no better than predicting no change, and those with a gap of over 6 eV were about 1.2 eV off. The work and the dipole are unchecked. About a fifth of the library was added after this comparison: most of its magnets, ordered alloys and semimetals, every crystal of over 24 atoms, and those with Pr, Nd or a noble gas.", "properties": {"valence offset": {"bar": "missed, with a mean error in a change of 0.92 eV, against a bar of 0.35 and 1.76 for predicting no change", "least_change_taken_as_resolved": "0.95 eV"}, "conduction offset": {"bar": "missed, with a mean error in a change of 0.70 eV, against a bar of 0.35 and 1.42 for predicting no change", "least_change_taken_as_resolved": "0.95 eV"}}}, "known_limit": "Our DFT code often warns that a k-mesh, which is shifted off Γ, lacks the crystal's symmetry. For 107 bulk crystals with that warning, the HSE06 gaps were within 0.1 eV of VASP's. Its effect on the slabs is untested.", "warnings": ["Only those faces of Sc₂O₃ that have small cells were tried, so it may have one of lower energy.", "Nothing tests how far the two crystals would react in time, or whether this interface could be grown. Other faces, endings or oxygen contents can give very different values."], "caution": "Some of these results are doubtful; see the notes after them.", "substrate": {"formula": "GaF3", "space_group": "R-3c", "lattice_lengths_A": [4.829, 4.829, 13.186], "face": "(10-14)", "cells_in_the_ending": 1, "outer_planes_before_relaxing": "F₂, Ga₂F₂ at 0.9 Å, F₂ at 1.9 Å, F₂ at 2.6 Å", "on_the_relaxed_bare_face": "each element's outermost atom lies at a depth of 0.0 Å for F and 1.5 Å for Ga", "hse06_gap_eV": 7.76, "r2scan_rvv10_gap_without_spin_orbit_coupling_eV": 6.19, "spin_orbit_coupling_included": true, "bare_ionisation_energy_eV": 13.53, "bare_electron_affinity_eV": 5.77}, "film": {"formula": "Sc2O3", "space_group": "Ia-3", "lattice_lengths_A": [9.841, 9.841, 9.841], "face": "(110)", "cells_in_the_ending": 1, "outer_planes_before_relaxing": "ScO₃, Sc₃O₂ at 0.4 Å, O at 0.6 Å, Sc₃O₃ at 2.0 Å", "on_the_relaxed_bare_face": "each element's outermost atom lies at a depth of 0.0 Å for O and 0.2 Å for Sc", "note": "The lattice lengths are the unstrained crystal's, and the bare levels the strained film's.", "hse06_gap_eV": 5.69, "r2scan_rvv10_gap_without_spin_orbit_coupling_eV": 4.42, "spin_orbit_coupling_included": false, "bare_ionisation_energy_eV": 6.6, "bare_electron_affinity_eV": 0.91}, "fit": "1 cell of Sc₂O₃(110) on 2 of GaF₃(10-14), with [1-11] along [3-2-1-1], in 68.6 Å² and 232 atoms; the film is strained by +2.0% and −1.9% in the plane and +0.1% along its normal", "values": {"valence_offset_eV": 2.67, "conduction_offset_eV": 0.59, "work_of_separation_J_per_m2": 2.1, "shortest_distance_across_A": 1.87, "interface_dipole_eV": -4.27, "alignment": "staggered (type II), with the lower conduction edge in GaF₃ and the higher valence edge in Sc₂O₃"}, "standard_errors": {}, "definitions": {"valence_offset_eV": "The film's valence edge less the substrate's.", "conduction_offset_eV": "The film's conduction edge less the substrate's.", "work_of_separation_J_per_m2": "The energy to part the interface into two relaxed slabs, with the film still strained.", "shortest_distance_across_A": "The shortest distance between an atom of the substrate and one of the film.", "interface_dipole_eV": "How far joining raises the film's levels against the substrate's, from where a common vacuum level puts them."}, "search": ["the learned potential PET-MAD, with D3's dispersion, relaxed 32 placings of 2 pairs of endings, and has a work of separation of 2.11 J/m² for this one", "GaF₃ ends, before relaxing and in one cell of its face, in F₂, Ga₂F₂ at 0.9 Å, F₂ at 1.9 Å, F₂ at 2.6 Å", "Sc₂O₃ ends, before relaxing and in one cell of its face, in ScO₃, Sc₃O₂ at 0.4 Å, O at 0.6 Å, Sc₃O₃ at 2.0 Å"], "other_endings": ["in the same DFT with Sc₂O₃ ending in Sc₃O₃, ScO₃ at 0.4 Å, ScO₃ at 1.8 Å, Sc₃O₂ at 2.1 Å, which ranks 0.18 J/m² behind: valence offset +3.07 eV, conduction offset +1.00 eV, dipole −4.02 eV and work of separation 1.92 J/m², with a bare ionisation energy of 6.44 eV for Sc₂O₃ and O–Ga nearest across (its joined cell's furthest atom, of F, moved 0.83 Å)"], "bonding": "shortest distance across 1.87 Å (O–Ga, the film's atom first); contacts within 1.17 times their covalent radii and 0.7 Å of both atoms' shortest: O–Ga 5.8 per nm² at 1.87–1.94 Å, Sc–F 10.2 per nm² at 1.99–2.49 Å", "structure": {"cell_A": [[4.829, 7.1, 0.0], [-4.829, 7.1, 0.0], [0.0, 0.0, 51.2]], "symbols": "F F Ga Ga F F F F F F Ga Ga F F F F F F Ga Ga F F F F F F Ga Ga F F F F F F Ga Ga F F F F F F Ga Ga F F F F F F Ga Ga F F F F F F Ga Ga F F F F F F Ga Ga F F F F F F Ga Ga F F F F F F Ga Ga F F F F F F Ga Ga F F F F F F Ga Ga F F F F F F Ga Ga F F F F Sc O O O Sc Sc O O O Sc O Sc O O Sc Sc O Sc O O Sc O O O Sc Sc O O O Sc O Sc O O Sc Sc O Sc O O Sc O O O Sc Sc O O O Sc O Sc O O Sc Sc O Sc O O Sc O O O Sc Sc O O O Sc O Sc O O Sc Sc O Sc O O Sc O O O Sc Sc O O O Sc O Sc O O Sc Sc O Sc O O Sc O O O Sc Sc O O O Sc O Sc O O Sc Sc O Sc O O", "substrate_atoms": 112, "positions_from_the_learned_potential_A": [[0.88, 5.49, 6.52], [-0.92, 9.06, 6.55], [-0.05, 1.6, 8.01], [0.05, 5.15, 8.0], [0.67, 3.36, 8.1], [4.18, 6.91, 8.1], [-1.53, 11.7, 8.84], [-3.29, 8.15, 8.84], [-0.93, 9.05, 9.63], [0.94, 5.5, 9.61], [2.44, 4.88, 10.54], [-2.44, 8.43, 10.54], [3.06, 6.67, 10.57], [1.77, 3.12, 10.56], [-3.97, 7.86, 11.47], [-0.86, 11.41, 11.46], [1.54, 5.19, 12.18], [-1.54, 8.74, 12.18], [0.0, 1.06, 13.13], [0.0, 4.61, 13.13], [0.66, 2.84, 13.13], [4.17, 6.39, 13.13], [-1.54, 11.13, 14.07], [-3.29, 7.58, 14.07], [-0.88, 8.48, 14.77], [0.88, 4.93, 14.77], [2.41, 4.35, 15.72], [-2.41, 7.9, 15.72], [3.07, 6.12, 15.72], [-3.07, 9.67, 15.72], [-3.95, 7.32, 16.66], [-0.88, 10.87, 16.66], [1.54, 4.66, 17.36], [-1.54, 8.21, 17.36], [0.0, 0.53, 18.3], [-0.0, 4.08, 18.3], [0.66, 2.31, 18.3], [-0.66, 12.96, 18.3], [-1.55, 10.6, 19.18], [1.51, 7.08, 19.28], [-0.92, 7.94, 19.94], [0.89, 4.39, 19.95], [2.45, 3.82, 20.81], [-2.44, 7.35, 20.87], [2.99, 5.64, 20.88], [-3.01, 9.15, 20.97], [0.74, 7.06, 21.85], [-0.74, 10.46, 21.64], [1.65, 4.16, 22.51], [-1.61, 7.37, 22.56], [4.81, 7.12, 23.46], [0.37, 3.56, 23.66], [0.9, 1.68, 23.66], [-0.9, 12.49, 23.29], [-1.62, 9.47, 23.61], [1.5, 6.25, 23.9], [0.88, 12.59, 6.52], [-0.92, 1.96, 6.55], [-0.05, 8.7, 8.01], [0.05, 12.25, 8.0], [0.67, 10.46, 8.1], [-0.65, 6.91, 8.1], [-1.53, 4.6, 8.84], [1.54, 8.15, 8.84], [-0.93, 1.95, 9.63], [0.94, 12.6, 9.61], [-2.39, 4.88, 10.54], [2.39, 8.43, 10.54], [-1.77, 6.67, 10.57], [1.77, 10.22, 10.56], [0.86, 7.86, 11.47], [-0.86, 4.31, 11.46], [-3.29, 5.19, 12.18], [3.29, 8.74, 12.18], [-0.0, 8.16, 13.13], [-0.0, 11.71, 13.13], [0.66, 9.94, 13.13], [-0.66, 6.39, 13.13], [-1.54, 4.03, 14.07], [1.54, 7.58, 14.07], [-0.88, 1.38, 14.77], [0.88, 12.03, 14.77], [-2.41, 4.35, 15.72], [2.41, 7.9, 15.72], [-1.76, 6.12, 15.72], [1.76, 9.67, 15.72], [0.88, 7.32, 16.66], [-0.88, 3.77, 16.66], [1.54, 11.76, 17.36], [3.29, 8.21, 17.36], [-0.0, 7.63, 18.3], [-0.0, 11.18, 18.3], [0.66, 9.41, 18.3], [-0.66, 5.86, 18.3], [-1.48, 3.49, 19.32], [-3.31, 7.05, 19.25], [3.91, 7.94, 19.95], [0.94, 11.47, 19.95], [-2.35, 3.81, 20.97], [2.36, 7.4, 20.92], [-1.79, 5.57, 20.91], [1.78, 9.2, 20.96], [-4.02, 6.83, 21.8], [-0.78, 3.39, 21.98], [1.48, 11.14, 22.71], [3.3, 7.81, 22.55], [-0.12, 7.15, 23.64], [-0.18, 10.69, 23.45], [0.82, 8.87, 23.88], [-0.72, 5.21, 23.86], [-1.15, 2.85, 24.36], [-3.42, 6.19, 24.28], [-4.4, 6.91, 44.55], [1.04, 5.7, 44.63], [1.8, 9.06, 44.68], [-0.8, 12.35, 44.57], [0.61, 10.79, 44.38], [0.69, 3.73, 44.39], [-0.78, 9.36, 44.32], [-3.03, 5.53, 44.39], [-3.64, 8.83, 44.5], [0.37, 7.61, 44.23], [-0.85, 3.63, 43.18], [2.68, 5.74, 43.15], [4.09, 7.41, 43.03], [-1.25, 7.12, 42.88], [2.72, 9.05, 42.88], [-2.13, 9.0, 42.91], [1.81, 3.85, 42.76], [-2.1, 5.26, 42.59], [1.36, 10.67, 42.52], [1.44, 7.42, 42.52], [0.27, 3.44, 41.29], [-0.76, 9.29, 41.23], [3.57, 5.43, 41.26], [-3.42, 8.73, 41.17], [-0.07, 0.17, 41.06], [-0.1, 7.29, 41.08], [-3.41, 5.82, 41.01], [-1.22, 2.03, 40.94], [-0.74, 5.25, 40.94], [0.25, 11.08, 40.84], [1.41, 7.17, 39.68], [-2.14, 9.3, 39.6], [1.3, 3.87, 39.6], [1.79, 10.68, 39.44], [-2.15, 5.5, 39.36], [2.68, 5.5, 39.36], [-1.26, 7.42, 39.29], [2.67, 8.8, 39.12], [4.06, 7.13, 39.13], [-0.89, 10.92, 39.05], [0.27, 7.02, 37.87], [-3.55, 5.74, 37.77], [-3.06, 8.99, 37.77], [-0.88, 5.18, 37.71], [0.61, 3.72, 37.62], [0.62, 10.82, 37.62], [-0.89, 2.27, 37.54], [1.77, 5.57, 37.47], [1.29, 8.8, 37.48], [0.27, 0.43, 37.38], [-0.88, 10.72, 36.2], [-2.16, 5.75, 36.12], [-0.78, 7.42, 36.12], [3.58, 7.12, 35.95], [-2.15, 9.05, 35.88], [2.68, 9.05, 35.88], [1.78, 10.97, 35.81], [2.69, 5.24, 35.64], [1.31, 3.57, 35.64], [-3.42, 7.37, 35.56], [0.26, 10.57, 34.38], [-0.76, 2.19, 34.28], [-1.24, 5.43, 34.29], [1.42, 8.73, 34.22], [-0.08, 7.27, 34.14], [-0.09, 0.17, 34.14], [1.41, 5.82, 34.05], [-1.24, 9.11, 33.99], [-0.75, 12.36, 33.99], [0.26, 3.98, 33.89], [-3.41, 7.17, 32.71], [2.69, 9.3, 32.64], [1.3, 10.97, 32.64], [1.79, 3.58, 32.47], [2.68, 5.5, 32.4], [-2.15, 5.5, 32.4], [3.57, 7.42, 32.32], [-2.16, 8.8, 32.15], [-0.77, 7.13, 32.16], [-0.89, 3.82, 32.08], [-4.56, 7.02, 30.9], [1.28, 5.74, 30.8], [1.77, 8.99, 30.8], [-0.88, 12.28, 30.74], [0.61, 10.82, 30.65], [0.62, 3.72, 30.65], [-0.89, 9.37, 30.57], [-3.06, 5.57, 30.5], [-3.54, 8.8, 30.51], [0.27, 7.53, 30.41], [-0.85, 3.62, 29.22], [2.67, 5.77, 29.14], [4.08, 7.41, 29.15], [-1.26, 7.12, 29.0], [2.7, 9.04, 28.95], [-2.15, 9.04, 28.89], [1.8, 3.86, 28.8], [-2.11, 5.23, 28.71], [1.32, 10.67, 28.74], [1.41, 7.39, 28.7], [0.3, 3.44, 27.35], [-0.77, 9.27, 27.29], [3.59, 5.48, 27.3], [-3.38, 8.75, 27.18], [-0.05, 0.19, 27.15], [-0.07, 7.25, 27.18], [-3.36, 5.86, 27.15], [-1.19, 1.99, 27.1], [-0.7, 5.23, 27.04], [0.27, 11.11, 27.01], [1.58, 7.17, 26.15], [-2.03, 9.28, 25.61], [1.3, 3.79, 25.36], [1.8, 10.68, 25.82], [-2.12, 5.35, 25.55], [2.69, 5.56, 25.4], [-1.1, 7.38, 25.28], [2.48, 8.79, 25.44], [4.0, 7.23, 25.16], [-0.77, 11.0, 25.23]], "relaxed_positions_A": [[0.88, 5.49, 6.52], [-0.92, 9.06, 6.55], [-0.05, 1.6, 8.01], [0.05, 5.15, 8.0], [0.67, 3.36, 8.1], [4.18, 6.91, 8.1], [-1.53, 11.7, 8.84], [-3.29, 8.15, 8.84], [-0.93, 9.05, 9.63], [0.94, 5.5, 9.61], [2.44, 4.88, 10.54], [-2.44, 8.43, 10.54], [3.06, 6.67, 10.57], [1.77, 3.12, 10.56], [-3.97, 7.86, 11.47], [-0.86, 11.41, 11.46], [1.54, 5.19, 12.18], [-1.54, 8.74, 12.18], [0.0, 1.06, 13.13], [0.0, 4.61, 13.13], [0.66, 2.84, 13.13], [4.17, 6.39, 13.13], [-1.54, 11.13, 14.07], [-3.29, 7.58, 14.07], [-0.88, 8.48, 14.77], [0.88, 4.93, 14.77], [2.41, 4.35, 15.72], [-2.41, 7.9, 15.72], [3.07, 6.12, 15.72], [-3.07, 9.67, 15.72], [-3.95, 7.32, 16.66], [-0.88, 10.87, 16.66], [1.54, 4.66, 17.36], [-1.54, 8.21, 17.36], [0.0, 0.53, 18.3], [0.0, 4.08, 18.3], [0.66, 2.31, 18.3], [-0.66, 12.96, 18.3], [-1.55, 10.59, 19.17], [1.51, 7.07, 19.26], [-0.92, 7.95, 19.93], [0.9, 4.39, 19.94], [2.46, 3.83, 20.81], [-2.44, 7.36, 20.87], [2.99, 5.64, 20.85], [-3.0, 9.15, 20.95], [0.75, 7.05, 21.82], [-0.74, 10.46, 21.63], [1.64, 4.16, 22.49], [-1.6, 7.38, 22.54], [4.81, 7.12, 23.45], [0.37, 3.56, 23.66], [0.89, 1.69, 23.62], [-0.87, 12.49, 23.25], [-1.63, 9.48, 23.61], [1.51, 6.26, 23.88], [0.88, 12.59, 6.52], [-0.92, 1.96, 6.55], [-0.05, 8.7, 8.01], [0.05, 12.25, 8.0], [0.67, 10.46, 8.1], [-0.65, 6.91, 8.1], [-1.53, 4.6, 8.84], [1.54, 8.15, 8.84], [-0.93, 1.95, 9.63], [0.94, 12.6, 9.61], [-2.39, 4.88, 10.54], [2.39, 8.43, 10.54], [-1.77, 6.67, 10.57], [1.77, 10.22, 10.56], [0.86, 7.86, 11.47], [-0.86, 4.31, 11.46], [-3.29, 5.19, 12.18], [3.29, 8.74, 12.18], [0.0, 8.16, 13.13], [0.0, 11.71, 13.13], [0.66, 9.94, 13.13], [-0.66, 6.39, 13.13], [-1.54, 4.03, 14.07], [1.54, 7.58, 14.07], [-0.88, 1.38, 14.77], [0.88, 12.03, 14.77], [-2.41, 4.35, 15.72], [2.41, 7.9, 15.72], [-1.76, 6.12, 15.72], [1.76, 9.67, 15.72], [0.88, 7.32, 16.66], [-0.88, 3.77, 16.66], [1.54, 11.76, 17.36], [3.29, 8.21, 17.36], [0.0, 7.63, 18.3], [0.0, 11.18, 18.3], [0.66, 9.41, 18.3], [-0.66, 5.86, 18.3], [-1.48, 3.5, 19.3], [-3.31, 7.06, 19.24], [3.91, 7.94, 19.93], [0.94, 11.48, 19.94], [-2.35, 3.82, 20.97], [2.36, 7.4, 20.91], [-1.8, 5.58, 20.88], [1.79, 9.2, 20.93], [-4.01, 6.83, 21.78], [-0.78, 3.4, 21.95], [1.49, 11.15, 22.68], [3.3, 7.82, 22.52], [-0.11, 7.16, 23.64], [-0.18, 10.69, 23.44], [0.81, 8.88, 23.85], [-0.71, 5.23, 23.84], [-1.16, 2.86, 24.34], [-3.41, 6.19, 24.23], [-4.39, 6.9, 44.54], [1.05, 5.7, 44.62], [1.8, 9.05, 44.67], [-0.8, 12.35, 44.56], [0.61, 10.79, 44.38], [0.69, 3.73, 44.38], [-0.77, 9.36, 44.31], [-3.02, 5.53, 44.38], [-3.63, 8.83, 44.49], [0.37, 7.61, 44.22], [-0.85, 3.63, 43.18], [2.68, 5.74, 43.14], [4.1, 7.41, 43.02], [-1.24, 7.12, 42.87], [2.73, 9.05, 42.87], [-2.13, 8.99, 42.91], [1.81, 3.84, 42.75], [-2.1, 5.26, 42.58], [1.37, 10.67, 42.52], [1.44, 7.42, 42.51], [0.27, 3.44, 41.28], [-0.75, 9.29, 41.22], [3.58, 5.43, 41.25], [-3.41, 8.72, 41.16], [-0.06, 0.17, 41.05], [-0.09, 7.29, 41.07], [-3.41, 5.82, 41.0], [-1.22, 2.03, 40.93], [-0.73, 5.24, 40.94], [0.25, 11.08, 40.83], [1.42, 7.17, 39.67], [-2.14, 9.3, 39.6], [1.31, 3.87, 39.6], [1.79, 10.68, 39.43], [-2.14, 5.49, 39.36], [2.68, 5.5, 39.36], [-1.25, 7.41, 39.28], [2.68, 8.79, 39.12], [4.06, 7.12, 39.12], [-0.88, 10.92, 39.04], [0.27, 7.01, 37.86], [-3.54, 5.74, 37.76], [-3.05, 8.98, 37.76], [-0.88, 5.18, 37.7], [0.61, 3.72, 37.61], [0.63, 10.82, 37.61], [-0.88, 2.27, 37.53], [1.77, 5.56, 37.46], [1.29, 8.8, 37.47], [0.27, 0.43, 37.37], [-0.88, 10.72, 36.19], [-2.15, 5.75, 36.11], [-0.77, 7.42, 36.11], [3.58, 7.12, 35.95], [-2.14, 9.04, 35.87], [2.68, 9.05, 35.87], [1.79, 10.97, 35.8], [2.69, 5.24, 35.63], [1.31, 3.57, 35.63], [-3.41, 7.37, 35.56], [0.27, 10.56, 34.37], [-0.75, 2.19, 34.28], [-1.23, 5.43, 34.28], [1.42, 8.72, 34.21], [-0.07, 7.27, 34.13], [-0.09, 0.17, 34.13], [1.42, 5.82, 34.05], [-1.24, 9.11, 33.98], [-0.75, 12.35, 33.98], [0.27, 3.98, 33.88], [-3.41, 7.17, 32.71], [2.69, 9.3, 32.63], [1.31, 10.97, 32.63], [1.79, 3.58, 32.46], [2.68, 5.49, 32.39], [-2.14, 5.5, 32.39], [3.58, 7.41, 32.32], [-2.15, 8.79, 32.15], [-0.77, 7.12, 32.15], [-0.88, 3.82, 32.07], [-4.56, 7.01, 30.89], [1.29, 5.74, 30.79], [1.77, 8.98, 30.79], [-0.88, 12.28, 30.73], [0.61, 10.82, 30.64], [0.63, 3.72, 30.65], [-0.88, 9.37, 30.56], [-3.06, 5.56, 30.5], [-3.54, 8.8, 30.5], [0.27, 7.53, 30.4], [-0.84, 3.62, 29.2], [2.67, 5.77, 29.14], [4.08, 7.41, 29.14], [-1.26, 7.12, 28.98], [2.7, 9.04, 28.94], [-2.15, 9.04, 28.89], [1.8, 3.86, 28.79], [-2.11, 5.23, 28.7], [1.33, 10.67, 28.71], [1.41, 7.39, 28.68], [0.29, 3.44, 27.35], [-0.77, 9.28, 27.28], [3.58, 5.48, 27.28], [-3.38, 8.75, 27.16], [-0.06, 0.19, 27.14], [-0.07, 7.25, 27.17], [-3.36, 5.86, 27.12], [-1.2, 1.99, 27.08], [-0.7, 5.23, 27.01], [0.26, 11.11, 27.0], [1.58, 7.18, 26.12], [-2.03, 9.28, 25.6], [1.3, 3.8, 25.35], [1.79, 10.68, 25.78], [-2.13, 5.34, 25.52], [2.69, 5.56, 25.39], [-1.11, 7.38, 25.26], [2.47, 8.79, 25.42], [3.99, 7.23, 25.13], [-0.78, 11.01, 25.21]], "largest_force_eV_per_A": 0.103}, "notes_on_the_results": {"warnings": ["The calculated cell of GaF₃ differs in shape from its measured one by over 5%, so the fit and the strains may not be the real crystal's."]}, "run_times": ["structure search with the learned potential PET-MAD and D3 (232 atoms): 1,036 s on 16 vCPUs (AMD EPYC).", "r²SCAN+rVV10 potentials and edges of a bulk crystal in our DFT code, 2 runs (8 to 40 atoms): 7 to 10 s each on 16 vCPUs (AMD EPYC, Intel Xeon).", "HSE06 band edges of a bulk crystal in our DFT code (8 atoms): 15 s on 16 vCPUs (Intel Xeon).", "HSE06 band edges of a bulk crystal in our DFT code (40 atoms): 41 s on 60 vCPUs (AMD EPYC).", "r²SCAN+rVV10 relaxation of a slab in our DFT code, 5 runs (112 to 232 atoms): 83 to 1,010 s each on 16 vCPUs (AMD EPYC, Intel Xeon).", "r²SCAN+rVV10 single point of a slab in our DFT code, 2 runs (232 atoms): 276 to 298 s each on 60 vCPUs (Intel Xeon).", "r²SCAN+rVV10 single point of a slab in our DFT code, 3 runs (112 to 120 atoms): 103 to 116 s each on 16 vCPUs (AMD EPYC)."]}